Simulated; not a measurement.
{"formula": "HgAsP", "space_group": "R3m", "property": "second-order optical susceptibility", "method": {"name": "r²SCAN perturbation theory to third order, for the electrons at low frequency with the ions held, on the structure from r²SCAN+rVV10", "program": "The DFT code, with our own scripts for the figures over directions", "known_error": "In our tests on CdTe, ZnGeP₂, GaAs and ZnO, whose gaps in r²SCAN are under 1.5 eV, the largest entries were 1.2, 1.2, 1.35 and 3.2 times those measured with infrared light (ZnO's by Zu et al., arXiv:2304.14532), and a smaller entry was far rougher."}, "notes": ["The response has local fields but no excitons, and keeps r²SCAN's own gap, which is about 0.7 eV on its k-mesh, though a mesh can miss the band edges.", "d is half of χ⁽²⁾, in Voigt's notation with x along a and z along c. Symmetry, and Kleinman's at low frequency, gives the entries that aren't listed, and all change sign in the inverted crystal.", "A powder's d is Kurtz and Perry's root mean square over orientations, which ignores phase matching. The largest d is a size, without its sign.", "The tests that give the known error had no compound of Hg.", "The values leave out spin–orbit coupling.", "The remaining notes are on the crystal's structure and ground state.", "Without spin–orbit coupling, a narrow gap in r²SCAN+rVV10 of a compound of Sb, Te, Hg or Tl can be too wide as well as too narrow."], "values": {"powder_d_pm_per_V": 62.8, "largest_d_with_pump_and_harmonic_polarised_alike_pm_per_V": 90.0, "light_polarised_for_that_d": "at θ = 65° from z and φ = 30° from x", "d_pm_per_V": {"d22": -63.4, "d31": 38.3, "d33": 37.8}, "refractive_indices_for_light_polarised": {"across c": 3.79, "along c": 3.225}, "miller_ratio_pm_per_V": 0.036}, "structure": {"cell": {"a": 3.413, "c": 22.104}, "sites": [["Hg", "3a", 0, 0, 0], ["As", "3a", 0, 0, 0.1948], ["P", "3a", 0, 0, 0.4689]], "relaxed_in": "r²SCAN+rVV10", "starting_structure": "a calculated one from the Alexandria database"}, "ground_state": {"method": "r²SCAN+rVV10", "program": "dft", "energy_above_hull_meV_per_atom": 63, "magnetic_order": "none"}, "notes_on_the_results": {"notes": ["Miller's ratio is the powder's d over the cube of the mean linear susceptibility. The run bounds its own numerical error at 0.13 pm/V in an entry of d.", "The remaining notes are on the crystal's structure and ground state.", "The crystal's relaxation began in space group Cm with 3 atoms in the primitive cell, and ended within 0.03 Å of the higher symmetry of space group R3m."]}, "run_times": {"this_property": ["r²SCAN DFPT Raman tensors and χ⁽²⁾ with their ground state (3 atoms, 147 k-points, 12×12×12 k-mesh for the density and further k-points of its own for the field's response): 13 min on 16 vCPUs (Intel Xeon)."]}}